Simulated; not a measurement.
{"formula": "Sr2Si", "space_group": "Pnma", "property": "point defect", "of": {"defect": "interstitial Li"}, "method": {"name": "HSE06 supercell at one k-point, with the atoms held where r²SCAN left them after a search in PBEsol, and corrected for its size", "program": "VASP 6.6.1, with our DFT code for the band gap and the permittivities, and pydefect 0.10.1 for the correction", "known_error": "This sort of defect wasn't checked systematically, but donors' levels deeper than 0.1 eV were 0.3 eV from measured ones on average, and anion vacancies' 0.5 eV."}, "notes": ["Charges from +1 to −1 were calculated, in a supercell of 48 atoms whose images lie 12.6 Å apart. There, at one mean-value k-point, away from Γ, VASP relaxed nine defect structures with PBEsol, and then, with r²SCAN, the best at each charge that the defect held. A relaxation stops, often at its first step in the second functional, once it is predicted to gain under 4 meV more in the first or 8 meV in the second, and that gain is counted. One that runs out of steps may have up to 50 meV left. The size correction (after Kumagai and Oba) uses a static permittivity of 22 to 26 by axis.", "Only its likeliest places were calculated, so a lower one may have been missed. Only the nearest neighbours are listed, so longer bonds may be left out.", "A shallow level's depth isn't the hybrid's own, since the model takes its mass and permittivity from the study in r²SCAN."], "caution": "Some of these results are doubtful; see the notes after them.", "values": {"host_band_gap_eV": 0.82, "stable_charges": [1, 0], "transition_levels": [{"charges": "+1/0", "above_valence_band_eV": 0.82, "below_conduction_band_eV": 0.0, "kind": "shallow donor"}]}, "structure": {"cell": {"a": 8.132, "b": 5.142, "c": 9.58}, "sites": [["Sr", "4c", 0.0187, 0.25, 0.1739], ["Sr", "4c", 0.1506, 0.25, 0.5785], ["Si", "4c", 0.2532, 0.25, 0.8985]], "relaxed_in": "r²SCAN", "starting_structure": "a measured one from the Crystallography Open Database"}, "ground_state": {"method": "r²SCAN", "program": "our DFT code", "energy_above_hull_meV_per_atom": 0, "magnetic_order": "none"}, "notes_on_the_results": {"notes": ["VASP then ran HSE06 on two of the defect's structures and on the perfect cell, with the atoms held. Those are the states that were stable in r²SCAN or might become so, and the hybrid hasn't tested any other charge. The valence-band top is the perfect cell's highest level, moved by r²SCAN's step from its k-point to the true top, and the gap of 0.8 eV is HSE06's by our DFT code.", "As the Fermi level rises through the gap, the defect's charge goes from +1 to 0. (+1/0) is shallow: no deeper state of its electron was found, and a hydrogen-like model with a calculated band mass of 0.28 free-electron masses binds it by under 0.01 eV. No negative state was found to be stable in the gap.", "Counting from the valence-band top, the study from r²SCAN's energies, in the same gap, has (+1/0) shallow, under 0.01 eV from the conduction-band bottom by a hydrogen-like model.", "At a charge of +1, it has 2 Si at 2.49 to 2.65 Å and 3 Sr at 2.91 to 2.98 Å.", "In HSE06 some of the charge is in a band at a charge of 0, so that state is left out.", "These further numbers aren't settled. A state at a charge of 0 isn't counted, since some of the charge is in a band. If it is counted, then by HSE06's own states, at +1 and 0, (+1/0) lies 0.23 eV inside the conduction band. The energy of so spread an electron depends on the cell. At its one k-point, the perfect crystal's lowest empty level lies 0.51 eV above the conduction-band bottom, and the electron gains up to 0.08 eV by exchange with itself.", "The remaining notes are on the crystal's structure and ground state.", "At its size, the gap in r²SCAN is typically 20 to 40% too narrow, by our tests, and can be under half the real one."]}, "run_times": {"this_property": ["Our DFT code, r²SCAN single point (12 atoms, 24 k-points): 4 s on 4 vCPUs (Intel Xeon 6975P-C).", "Our DFT code, HSE06 single point with band energies (12 atoms, 54 k-points, bands at 3 k-points): 86 s on 32 vCPUs (AMD EPYC).", "Our DFT code, r²SCAN single point with band energies (12 atoms, 54 k-points, bands at 4 k-points): 6 s on 4 vCPUs (AMD EPYC 9R45).", "Our DFT code, r²SCAN DFPT Γ-point phonons, permittivity and Born charges with their ground state (12 atoms, 108 k-points, further k-points of its own for the field's response): 5.6 min on 4 vCPUs (Intel Xeon 6975P-C).", "pydefect, finite-size charge corrections, 10 runs: 2 to 3 s each on 4 vCPUs (AMD EPYC), summing to 24 s.", "Its runs, timed or not, include those on the perfect crystal, and the semilocal search for the defect's structures."]}}